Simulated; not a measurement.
{"formula": "BaSr4Zn", "space_group": "P4/mmm", "property": "magnetic moments under pressure", "method": {"name": "r²SCAN, from cells of slightly less and more volume with the shape and atoms relaxed, at 0 K", "program": "dft", "known_error": "In our tests of r²SCAN on three strongly magnetic metals, the net moment's fall with pressure was within 12% of the measured one in two of them, but three times too small in YFe₂, and in 29 crystals whose d ln m/d ln V was 1 or more, another meta-GGA found no magnetic order in half, and typically differed by a factor of two in the rest."}, "notes": ["The remaining notes are on the crystal's structure and ground state.", "r²SCAN can give a metal moments that are too large, or that the real one lacks, and can choose the wrong order."], "caution": "Some of these results are doubtful; see the notes after them.", "values": {"log_moment_slope_with_log_volume": -0.07, "hydrostatic_bulk_modulus_GPa": 14.2}, "structure": {"cell": {"a": 4.09, "c": 17.251}, "sites": [["Ba", "1a", 0, 0, 0], ["Sr", "2g", 0, 0, 0.3933], ["Sr", "2h", 0.5, 0.5, 0.2001], ["Zn", "1d", 0.5, 0.5, 0.5]], "relaxed_in": "r²SCAN", "starting_structure": "a calculated one from the Alexandria database"}, "ground_state": {"method": "r²SCAN", "program": "dft", "energy_above_hull_meV_per_atom": 23, "magnetic_order": "ferromagnetic", "kind_of_order_is_decided_in_this_method": false}, "notes_on_the_results": {"notes": ["With 2% less and more volume (steps of 0.02 in ln V), and the shape and atoms relaxed, in the same magnetic order, the pressure changes by +0.29 and −0.27 GPa, which is a bulk modulus of 14.2 GPa. Each 1% of volume changes a by 0.34% and c by 0.31%.", "The integral of the spin density's size, which is 0.41 μB per atom, changes by +0.15% when squeezed and by −0.15% when stretched, so d ln m/d ln V is −0.07. The net moment changes by −0.024 and +0.024 μB per formula unit.", "Its elastic constants give a hydrostatic bulk modulus of 12.7 GPa instead, so the modulus and any slopes are rough.", "The remaining notes are on the crystal's structure and ground state.", "The magnetic order is undecided, since no order with opposed spins was tried."]}, "run_times": {"this_property": ["r²SCAN relaxation in a fixed cell, 6 runs (6 atoms, 288 k-points, spin-polarised): from 19 s (1 step) to 37 s (3 steps) on 16 vCPUs (AMD EPYC), summing to 2.8 min."]}}